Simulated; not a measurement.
{"formula": "CuMg14FeO16", "space_group": "Pmmm", "property": "lattice thermal conductivity", "of": {"temperature_K": 300}, "method": {"name": "harmonic phonons by finite displacements in r²SCAN+U", "program": "Our DFT code for the forces and phonopy 4.13 for the interpolation, with our own scripts for the force constants and sums", "known_error": "In our tests of r²SCAN, 11 of 136 crystals with a measured structure had an imaginary mode, and in 7 crystals whose lowest mode was at 20i to 73i cm⁻¹, VASP's lay within 9 cm⁻¹ of it."}, "notes": ["The electrons are smeared by 0.15 eV, which weakens any anomaly that comes from the Fermi surface.", "r²SCAN can invent an imaginary mode in a magnetic metal: in our test it gave a stable ferromagnet (hcp Co) a large one, in two programs.", "The k-points can move a metal's low modes far: in our tests a denser mesh raised one by half in one metal, and made a large imaginary one real in another.", "Wavevectors q are in the reciprocal axes of the conventional cell.", "The remaining notes are on the crystal's structure and ground state.", "r²SCAN binds monovalent Cu in oxides too weakly against divalent Cu and the metal, by about 0.1 eV for each Cu atom in our test against measurement. So it makes Cu₂O unstable against CuO and Cu, though the real one is stable.", "r²SCAN+U can choose the wrong magnetic order, or give one to a crystal that really has none."], "caution": "Some of these results are doubtful; see the notes after them.", "values": {"conductivity_W_per_m_K": null}, "structure": {"cell": {"a": 4.201, "b": 8.446, "c": 8.447}, "sites": [["Cu", "1a", 0, 0, 0], ["Mg", "1e", 0, 0.5, 0], ["Mg", "1g", 0, 0.5, 0.5], ["Mg", "2o", 0.5, 0.2488, 0], ["Mg", "2p", 0.5, 0.2511, 0.5], ["Mg", "2s", 0.5, 0, 0.2473], ["Mg", "2t", 0.5, 0.5, 0.2494], ["Mg", "4u", 0, 0.2503, 0.2485], ["Fe", "1c", 0, 0, 0.5], ["O", "1b", 0.5, 0, 0], ["O", "1d", 0.5, 0, 0.5], ["O", "1f", 0.5, 0.5, 0], ["O", "1h", 0.5, 0.5, 0.5], ["O", "2m", 0, 0.2543, 0], ["O", "2n", 0, 0.2553, 0.5], ["O", "2q", 0, 0, 0.2611], ["O", "2r", 0, 0.5, 0.2498], ["O", "4v", 0.5, 0.2487, 0.2499]], "relaxed_in": "r²SCAN+U (U = 2.5 eV on Fe)", "starting_structure": "a calculated one from the Materials Project"}, "ground_state": {"method": "r²SCAN+U", "program": "our DFT code", "energy_above_hull_meV_per_atom": 35, "magnetic_order": "ferrimagnetic", "kind_of_order_is_decided_in_this_method": false}, "notes_on_the_results": {"notes": ["No conductivity was calculated, since the Boltzmann equation needs every phonon to be real.", "The imaginary modes weren't calculated again with more k-points, although too few can make one where the bands are steep.", "There are imaginary modes at 4 of the 8 wavevectors that were calculated. The lowest calculated mode is 462i cm⁻¹ at q = (1/2, 0, 0). It has 93% of its kinetic energy on O. O moves furthest. So the crystal, as calculated, would distort at 0 K.", "The remaining notes are on the crystal's structure and ground state.", "The magnetic order is undecided, since the lowest states are too close to rank with confidence.", "The ground state's Fermi level lies about 0.8 eV below a gap of about 1.4 eV, with 1 hole between them for every 32 atoms.", "The crystal comes out as a metal with its U, which suits insulators: a U favours moments, and an order of charges or orbitals that would open a gap can be missed."]}, "run_times": {"this_property": ["Our DFT code, r²SCAN+U single point, 144 runs (spin-polarised): from 51 s (32 atoms, 192 k-points) to 16 min (64 atoms, 96 k-points) on 16 vCPUs, summing to 14 h.", "phonopy, phonon spectrum and thermal properties from given force constants (32 atoms): 3 s on 4 vCPUs (AMD EPYC).", "phonopy, phonon density of states from given force constants (32 atoms): 2 s on 4 vCPUs (AMD EPYC).", "Together these used 231 vCPU-hours."]}}